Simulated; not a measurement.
{"material": "amorphous Ta₅₈Pb₃₆Nb₆ oxide", "family": "optical oxide films and glasses", "design": {"base": "Ta", "second": "Nb", "second_percent": 6, "third": "Pb", "third_percent": 36, "fourth": null, "fourth_percent": 0}, "nominal_atomic_percent": {"Nb": 2.03, "O": 66.22, "Pb": 12.16, "Ta": 19.59}, "method": "One cell of this glass, which learned potentials quenched from the melt and DFT then relaxed. One cell's values scatter about the glass's. Springs kept the hot anions from pairing. So fast a quench leaves more disorder than a real glass has, and the composition may really crystallise or unmix. VASP then calculated the cells in r²SCAN+rVV10 at one k-point, without spin. A cell counts as relaxed if no force is over 0.15 eV/Å. A learned potential proposes how the ions follow a strain or a field, and directions in which it slides are pinned. That can leave one cell's modulus a fifth too high. The moduli are Voigt's averages, an upper bound. Neighbours are counted within 1.32 times the cation's usual distance to its three nearest anions, and their means are over the cations. The mean bond length averages each kind of bond's median. The formation energy is from the elements' crystals and molecules, whose runs had their own cutoff and k-meshes, with no correction. The electrons' responses are plain r²SCAN's. The spectrum is of independent electrons on a finer mesh, with the empty bands raised by HSE06's shift. Tauc's line is fitted where α is 30,000 to 200,000 per cm, and no gap is given where it ends well below the cells' lowest transitions. The index is at 633 nm, from ε∞ in a finite field, with that spectrum's dispersion.", "check_against_measurements": {"summary": "Against measurements on dense films and bulk glasses of oxides and oxynitrides, this method's mean error, and its root-mean-square error in a change, were: density 1% low and 5% (45 cases); Young's modulus 18% low and 21% (29 cases); index 1% high and 3% (34 cases); dielectric constant κ 3% low and 37% (76 cases); Tauc gap 13% low and 23% (31 cases, and 1 with no value). Over amorphous materials of all sorts, they were 1% high and 2% for 50 bond lengths, and 1% high and 13% for 53 coordination numbers. No formation energy or thermal conductivity was compared.", "properties": {"density": {"bar": "met", "least_change_taken_as_resolved": "12%"}, "Young's modulus": {"bar": "missed, with an error in a change of 21% (23% among films), against a bar of 11% and 64% for predicting no change", "least_change_taken_as_resolved": "26%"}, "refractive index": {"bar": "missed, with an error in a change of 4.1% among films, against a bar of 3.5% and 19% for predicting no change", "least_change_taken_as_resolved": "7%"}, "dielectric constant κ": {"bar": "missed, with an error in a change of 37% (45% among films), against a bar of 15% and 90% for predicting no change", "least_change_taken_as_resolved": "57%"}, "Tauc gap": {"bar": "missed, with an error in a change of 23%, against a bar of 9% and 39% for predicting no change", "least_change_taken_as_resolved": "26%"}, "mean bond length": {"bar": "missed, with an error in a change of 2.7% among films, against a bar of 2% and 22% for predicting no change", "least_change_taken_as_resolved": "4%"}, "mean coordination number": {"bar": "missed, with an error in a change of 13% (15% among films), against a bar of 10% and 69% for predicting no change", "least_change_taken_as_resolved": "17%"}}}, "atoms_in_the_cell": {"Nb": 2, "O": 67, "Pb": 12, "Ta": 20}, "density_g_per_cm3": 8.026, "youngs_modulus_gpa": 54.363, "mean_coordination": 5.882, "mean_bond_length_angstrom": 2.214, "formation_energy_ev_per_atom": -2.645, "static_dielectric_constant": 20.669, "refractive_index": 2.199, "tauc_gap_ev": 4.12, "bulk_modulus_gpa": 54.802, "shear_modulus_gpa": 20.366, "electronic_dielectric_constant": 4.605, "hse06_gap_between_levels_at_gamma_ev": 3.956, "failures": [], "structure_from_the_learned_potential": {"cubic_cell_side_angstrom": 11.882, "positions_angstrom": {"Nb": [[2.54, 3.931, 3.049], [1.615, 5.56, 0.491]], "O": [[8.335, 3.571, 9.214], [1.444, 3.173, 7.476], [6.235, 6.817, 8.145], [3.008, 5.711, 10.715], [3.74, 2.657, 10.637], [0.932, 6.259, 8.54], [1.03, 0.872, 5.769], [6.498, 4.28, 7.406], [5.745, 2.736, 0.586], [3.041, 4.259, 0.864], [3.309, 5.82, 3.222], [3.705, 5.561, 7.857], [8.669, 4.553, 5.69], [3.684, 0.937, 6.162], [10.997, 1.863, 10.057], [10.763, 2.416, 7.063], [9.942, 10.936, 1.872], [6.719, 11.478, 1.193], [8.841, 6.074, 8.261], [3.929, 10.402, 5.57], [5.106, 0.116, 10.59], [4.349, 3.541, 3.11], [1.073, 5.126, 2.254], [0.246, 0.366, 2.624], [7.61, 6.162, 10.657], [1.466, 7.524, 0.566], [5.738, 1.18, 7.943], [5.206, 5.449, 5.343], [1.726, 10.381, 1.241], [11.284, 6.844, 4.263], [3.75, 0.559, 0.947], [5.742, 4.382, 10.132], [7.979, 9.898, 8.72], [11.259, 8.858, 2.706], [6.539, 2.406, 5.254], [6.64, 11.331, 5.786], [8.542, 8.439, 3.911], [9.344, 5.691, 3.357], [1.975, 3.472, 4.802], [6.811, 4.66, 3.591], [3.68, 8.021, 8.11], [10.631, 7.397, 9.864], [2.273, 8.315, 10.024], [1.111, 10.284, 4.43], [10.853, 6.06, 6.635], [5.509, 5.394, 1.099], [10.194, 11.075, 4.692], [3.137, 7.334, 5.605], [4.738, 10.462, 8.231], [2.806, 10.578, 10.547], [9.412, 7.367, 1.157], [5.753, 7.32, 3.108], [10.855, 10.52, 9.463], [10.827, 4.36, 9.145], [9.127, 1.707, 0.487], [8.878, 0.92, 8.684], [8.584, 11.037, 11.286], [1.845, 10.332, 7.56], [5.867, 8.207, 5.948], [4.142, 8.905, 0.597], [1.85, 2.361, 2.203], [11.286, 3.733, 4.76], [0.272, 4.837, 11.5], [1.494, 0.919, 11.728], [2.726, 0.786, 9.009], [2.986, 0.179, 3.439], [8.112, 0.915, 3.066]], "Pb": [[5.496, 1.365, 2.526], [7.875, 8.192, 7.174], [6.703, 1.839, 9.94], [10.74, 8.695, 11.637], [6.294, 9.302, 3.968], [11.335, 2.474, 0.321], [6.132, 10.133, 11.413], [0.564, 0.285, 8.409], [1.74, 7.623, 3.832], [8.451, 0.854, 5.305], [3.759, 2.823, 7.847], [8.105, 5.404, 0.738]], "Ta": [[2.487, 11.46, 5.101], [8.539, 0.206, 1.394], [5.253, 5.585, 3.035], [7.173, 5.38, 9.006], [5.146, 11.721, 6.805], [2.474, 9.132, 0.055], [1.96, 0.511, 1.681], [3.372, 0.813, 10.809], [10.304, 5.271, 4.979], [9.12, 11.091, 9.511], [9.852, 7.555, 3.021], [10.782, 6.099, 8.564], [2.651, 6.536, 9.074], [4.747, 4.05, 11.72], [3.082, 9.755, 8.744], [0.611, 2.684, 5.966], [9.952, 2.662, 8.764], [11.296, 10.687, 3.346], [6.795, 4.162, 5.532], [4.617, 6.885, 6.532]]}}, "structure_relaxed_by_dft": {"cubic_cell_side_angstrom": 11.506, "positions_angstrom": {"Nb": [[2.236, 3.812, 2.55], [1.182, 5.677, 0.16]], "O": [[8.391, 3.84, 9.393], [1.458, 3.096, 7.276], [5.658, 6.426, 8.1], [1.741, 5.71, 9.753], [3.761, 2.376, 10.457], [0.65, 6.973, 7.027], [0.83, 1.008, 5.528], [6.386, 3.874, 7.436], [5.923, 2.501, 0.63], [2.744, 4.43, 0.434], [3.279, 5.484, 3.25], [3.125, 5.608, 7.184], [8.286, 3.936, 5.431], [3.446, 1.166, 6.316], [11.202, 2.533, 9.963], [10.385, 2.581, 6.877], [9.557, 9.587, 2.331], [6.672, 10.514, 1.369], [8.311, 5.849, 7.536], [4.234, 10.619, 5.183], [5.443, 0.033, 10.53], [4.079, 3.289, 2.221], [0.98, 5.184, 2.116], [11.498, 11.442, 2.419], [7.618, 6.419, 10.251], [0.557, 7.53, 0.127], [5.504, 1.323, 8.018], [5.153, 5.193, 5.352], [1.917, 9.777, 1.456], [9.568, 6.609, 5.264], [3.741, 0.419, 1.181], [5.626, 4.359, 10.1], [7.739, 10.297, 8.863], [11.021, 8.053, 3.466], [5.846, 1.942, 5.411], [6.952, 11.087, 5.869], [7.918, 8.53, 4.103], [9.365, 5.576, 2.921], [1.808, 3.461, 4.352], [6.393, 3.857, 3.542], [3.553, 7.969, 7.751], [9.919, 7.865, 8.131], [1.803, 8.463, 9.375], [1.348, 9.865, 4.441], [11.268, 4.857, 5.685], [5.48, 5.277, 1.124], [10.058, 10.551, 4.996], [3.594, 7.581, 5.04], [4.824, 10.247, 7.796], [3.489, 9.849, 10.507], [8.44, 7.375, 1.375], [6.06, 6.772, 3.232], [10.796, 10.438, 9.408], [10.659, 4.947, 8.338], [9.049, 0.658, 0.029], [9.14, 1.267, 8.805], [8.677, 9.724, 11.218], [2.0, 10.304, 6.999], [6.004, 8.083, 5.98], [3.135, 7.265, 0.418], [1.352, 2.269, 1.738], [10.547, 3.006, 4.073], [11.102, 4.891, 11.396], [1.639, 0.41, 11.323], [2.804, 0.221, 8.974], [2.638, 0.564, 3.468], [8.358, 0.689, 2.799]], "Pb": [[5.528, 1.258, 2.526], [8.014, 9.105, 6.559], [6.791, 1.876, 9.787], [9.721, 7.723, 10.531], [5.558, 8.93, 3.812], [10.683, 2.616, 0.702], [6.282, 9.407, 10.63], [0.58, 0.569, 8.292], [1.579, 6.787, 4.451], [8.774, 0.974, 5.042], [3.663, 3.069, 7.912], [7.869, 5.274, 0.73]], "Ta": [[2.456, 11.36, 5.224], [8.459, 10.916, 1.445], [5.151, 5.231, 3.046], [6.993, 5.34, 8.803], [5.288, 0.24, 6.529], [2.161, 8.662, 11.436], [1.796, 0.261, 1.707], [3.64, 0.497, 10.744], [9.755, 4.644, 4.5], [9.148, 11.109, 9.792], [9.135, 7.615, 3.102], [10.166, 6.361, 7.136], [2.035, 6.745, 8.23], [4.648, 3.775, 0.12], [3.119, 9.823, 8.425], [0.515, 2.89, 5.731], [10.012, 3.152, 8.686], [11.145, 9.999, 3.646], [6.401, 3.698, 5.565], [4.657, 6.866, 6.408]]}}, "run_times": ["melt and quench on the learned potential PET-MAD-S 1.6 (with VASP's single points, to correct its pressure), 6 runs (101 to 103 atoms): 6,853 to 7,705 s each on 4 vCPUs (AMD EPYC).", "r²SCAN+rVV10 relaxation in VASP, 6 runs (101 to 103 atoms): 1,138 to 5,134 s each on 16 vCPUs (AMD EPYC, Intel Xeon).", "r²SCAN response to a field in VASP, 4 runs (101 to 103 atoms): 2,948 to 3,946 s each on 16 vCPUs (AMD EPYC, Intel Xeon).", "r²SCAN response to a field in VASP (again, by damped steps, as the Born charges had missed their sum rule), 3 runs (101 atoms): 3,729 to 4,961 s each on 16 vCPUs (AMD EPYC, Intel Xeon).", "r²SCAN+rVV10 force constants in VASP, 4 runs (101 to 103 atoms): 729 to 1,498 s each on 16 vCPUs (AMD EPYC, Intel Xeon).", "r²SCAN+rVV10 elastic constants in VASP, 6 runs (101 to 103 atoms): 1,105 to 1,823 s each on 16 vCPUs (AMD EPYC, Intel Xeon).", "HSE06 levels in VASP, 4 runs (101 to 103 atoms): 349 to 521 s each on 16 vCPUs (AMD EPYC, Intel Xeon).", "r²SCAN optical spectrum in VASP, 4 runs (101 to 103 atoms): 983 to 1,113 s each on 16 vCPUs (AMD EPYC, Intel Xeon)."]}